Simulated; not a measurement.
{"formula": "MgCdZn2O4", "space_group": "I-42m", "property": "large polarons", "method": {"name": "r²SCAN, by Fröhlich's model and Feynman's solution of it, from the band masses, the Born charges and the vibrations at Γ", "program": "dft", "known_error": "In our tests on six simple semiconductors and halides, the electrons' coupling lay within 20% of the value that follows from measurements in five (listed by Devreese, arXiv:cond-mat/0004497) and was half of it in CuCl (whose measured phonon we took from memory), and holes, edges of d or f bands and compounds of Pb, Bi or Po weren't tested."}, "notes": ["Masses are in electron masses, at the polar phonons' energy from each band edge, and α is the Fröhlich coupling. The model leaves out short-range forces, which can trap a carrier whatever its α.", "The remaining notes are on the crystal's structure and ground state.", "The gap of an oxide of Zn, Cd, In or tetravalent Sn in r²SCAN is often half the real one."], "caution": "Some of these results are doubtful; see the notes after them.", "structure": {"cell": {"a": 4.715, "c": 9.195}, "sites": [["Mg", "2a", 0, 0, 0], ["Cd", "2b", 0, 0, 0.5], ["Zn", "4d", 0, 0.5, 0.25], ["O", "8i", 0.2293, 0.2293, 0.1334]], "relaxed_in": "r²SCAN", "starting_structure": "a calculated one from the Alexandria database"}, "values": {"electron_frohlich_coupling": 0.841, "electron_polaron_binding_meV": 57, "electron_polaron_mass_m_e": 0.28, "hole_frohlich_coupling": 2.35, "hole_polaron_binding_meV": 162, "hole_polaron_mass_m_e": 2.9, "mean_longitudinal_polar_phonon_meV": 67}, "ground_state": {"method": "r²SCAN", "program": "dft", "energy_above_hull_meV_per_atom": 72, "magnetic_order": "none"}, "notes_on_the_results": {"notes": ["ε∞ is 4.20 and ε₀ is 8.55, and 1/ε∞ − 1/ε₀, as a mean over directions, is 0.121. The longitudinal polar modes that screen most lie between 61 and 75 meV.", "Electrons, at Γ: the conductivity mass is 0.24, and α uses ⟨√m⟩² = 0.23. Summed over the polar modes, α is 0.84, and with a mean phonon of 67 meV the length √(ħ/2mω) is 15.7 Å. The polaron is bound by 56.5 meV, and its mass is 0.28.", "Holes, at Γ: the conductivity mass is 1.8, and α uses ⟨√m⟩² = 1.8. Summed over the polar modes, α is 2.35, and with a mean phonon of 67 meV the length √(ħ/2mω) is 5.6 Å. That is only a few atomic spacings, so the model's values are rough, and the carrier may well trap itself and hop. The polaron is bound by 162 meV, and its mass is 2.9. By direction and band, the masses run from about 0.32 to 3.2 or more, so one mass stands for them only roughly. The band is no ellipsoid, and by a rough estimate its warping could change the polaron's mass by a tenth to a fifth.", "Each band within 0.12 eV of an edge is calculated out to 0.4 Å⁻¹ from it, and interpolated smoothly between the calculated directions. The conductivity mass is from the carriers' mean squared speed in those bands, by Boltzmann's weights. Their kT is set to two fifths of the phonons' energy, so that a parabolic band's current would be carried at that energy.", "For the coupling and the range of masses, a band is taken as a parabola in each direction, which understates α and the polaron's mass where it flattens further out. Where it doesn't reach the phonons' energy, the parabola is fitted where it comes nearest to that, and is rough. In the coupling, a split-off band counts by its Boltzmann factor at 300 K, or is left out if it's over 0.04 eV away and flat in some direction. A polaron's mass is the conductivity mass times the factor that Feynman's whole solution gives for the ellipsoid that best fits its band.", "With so narrow a calculated gap, ε∞ and a light band's mass can be far off, and the polarons' values with them."]}, "run_times": {"this_property": ["r²SCAN DFPT Γ-point phonons, permittivity and Born charges with their ground state (8 atoms, 245 k-points, further k-points of its own for the field's response): 40 s on 16 vCPUs (AMD EPYC).", "r²SCAN single point with band energies (8 atoms, 5×5×5 k-mesh, bands at 49 k-points): 10 s on 4 vCPUs (AMD EPYC).", "r²SCAN single point with band energies (8 atoms, 5×5×5 k-mesh, bands at 169 k-points): 32 s on 4 vCPUs (Intel Xeon).", "Together these used 13 vCPU-minutes."]}}